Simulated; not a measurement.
{"formula": "Ca2CuRh3O8", "space_group": "Cm", "property": "magnetic ground state among collinear orders", "method": {"name": "r²SCAN", "program": "dft", "known_error": "On insulators without a U in our tests, it told rightly whether a magnet has a net moment or is an antiferromagnet in 124 of 135, missed measured ordered moments by 0.4 μB on average, and gave an order to 9 of 22 that really have none. Its competing phases and elements may have used one too. Put on one zero, their energies agreed within 0.13 meV per atom in nine of ten, but about one magnetic run in fifty ended in another state."}, "notes": ["The moments are spins alone, and a site's is that within a sphere whose radius is about 0.4 of its atom's shortest bond. That holds only a third to three quarters of a 4d or 5d ion's spin.", "A label such as Rh2 counts that element's sites, in the structure's order.", "r²SCAN binds monovalent Cu in oxides too weakly against divalent Cu and the metal, by about 0.1 eV for each Cu atom in our test against measurement. So it makes Cu₂O unstable against CuO and Cu, though the real one is stable."], "caution": "Some of these results are doubtful; see the notes after them.", "structure": {"cell": {"a": 10.469, "b": 6.286, "c": 6.589, "beta": 125.25}, "sites": [["Ca", "2a", 0, 0, 0], ["Ca", "2a", 0.3694, 0, 0.1086], ["Cu", "2a", 0.5632, 0, 0.7154], ["Rh", "2a", 0.0025, 0, 0.4966], ["Rh", "4b", 0.2531, 0.2513, 0.4999], ["O", "2a", 0.2424, 0, 0.6918], ["O", "2a", 0.2635, 0, 0.3161], ["O", "2a", 0.738, 0, 0.6872], ["O", "2a", 0.7651, 0, 0.3114], ["O", "4b", 0.0205, 0.2206, 0.2967], ["O", "4b", 0.4952, 0.2788, 0.7114]], "relaxed_in": "r²SCAN", "starting_structure": "a calculated one from the Alexandria database"}, "values": {"magnetic_order": "antiferromagnetic", "kind_of_order_is_decided_in_this_method": true, "net_moment_μB_per_formula_unit": 0.0, "site_moments_μB": {"Cu": [0.45, -0.45], "Rh2": [0.12, -0.12], "Rh1": [0.31, -0.31], "O5": [0.07, -0.07], "O2": [0.04, -0.04], "O6": [0.08, -0.08], "O3": [0.13, -0.13]}, "list_of_orders_from_another_structure_or_filling": [{"order": "the ground state's order (spins opposed in none of the Cu–Rh pairs at 4.49 Å and all at 5.50 Å)", "energy_meV_per_magnetic_atom": -22}, {"order": "no moments", "energy_meV_per_magnetic_atom": -3.6}, {"order": "spins opposed in all of the Cu–Rh pairs at 4.49 Å and none at 5.50 Å", "energy_meV_per_magnetic_atom": -1.0}, {"order": "parallel spins", "energy_meV_per_magnetic_atom": 0}]}, "ground_state": {"method": "r²SCAN", "program": "dft", "energy_above_hull_meV_per_atom": 69}, "notes_on_the_results": {"notes": ["By their coarse meshes of k-points, the list's energies can be several meV off.", "The runs in the list of orders had another structure, spin state or filling of the orbitals than the ground state, so their energies don't measure the coupling of its spins.", "The crystal's relaxation began in space group R3m with 14 atoms in the primitive cell, and didn't keep that symmetry.", "Spins are parallel out to 4.51 Å, and opposed in all of the Cu–Rh1 pairs at 5.17 Å and in all at 5.56 Å.", "This is the lowest state found from ten collinear starts. The list's distances and energies, per magnetic atom, are from rougher runs with fewer k-points, on the structure to which parallel spins first relaxed. With the two compared states relaxed and with the full k-points, this state lies 25 meV per magnetic atom below parallel spins. The atoms that count as magnetic here are all of the Cu and 1/3 of the Rh.", "Parallel spins gain 32 meV per magnetic atom by a distortion that changes the crystal's symmetry, to which an opposed order led, and the comparison allows for that.", "Without a U, the gap in r²SCAN of a compound with moments on an open d shell can be several times too narrow.", "The ground state leaves out spin–orbit coupling, which is strong on Rh, and can change or remove the moments, and with them the order and any gap."]}}